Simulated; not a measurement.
{"formula": "Rh3Zn3Sb", "space_group": "R-3m", "property": "band gap", "method": {"name": "HSE06, without phonons or spin–orbit coupling, but for the values that name the coupling", "program": "dft", "known_error": "In our tests HSE06 closed several narrow gaps, of up to 0.3 eV, and an optical one of 0.75 eV. A zero can also be false where the real crystal has a lower symmetry."}, "values": {"band_gap_eV": 0.0, "band_gap_with_spin_orbit_eV": 0.0}, "structure": {"cell": {"a": 8.561, "c": 5.2}, "sites": [["Rh", "9d", 0.5, 0, 0.5], ["Zn", "9e", 0.5, 0, 0], ["Sb", "3a", 0, 0, 0]], "relaxed_in": "r²SCAN", "starting_structure": "a calculated one from the Alexandria database"}, "ground_state": {"method": "r²SCAN", "program": "dft", "energy_above_hull_meV_per_atom": 70, "band_gap_eV": 0.0, "band_gap_with_spin_orbit_eV": 0.0, "magnetic_order": "none"}, "notes_on_the_results": {"notes": ["When HSE06 is made self-consistent with spin–orbit coupling, there is still no gap."]}, "run_times": {"this_property": ["HSE06 single point with band energies (7 atoms, 5×5×5 k-mesh, bands at 9 k-points): 24 s on 16 vCPUs (AMD EPYC).", "r²SCAN+SOC single point with band energies (7 atoms, 7×7×7 k-mesh, with a search for the band edges over many further k-points): 11 s on 16 vCPUs (AMD EPYC).", "HSE06+SOC single point with band energies (7 atoms, 5×5×5 k-mesh, bands at 4 k-points): 2.6 min on 16 vCPUs (AMD EPYC).", "Together these used 52 vCPU-minutes."]}}